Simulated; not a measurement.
{"formula": "Sb2S3", "space_group": "C2/m", "property": "point defect", "of": {"defect": "S vacancy", "site": ["S", "4i", 0.4263, 0, 0.6556]}, "method": {"name": "HSE06 supercell at one k-point, with the atoms held where r²SCAN+rVV10 left them after a search in PBEsol, and corrected for its size", "program": "VASP 6.6.1, with our DFT code for the band gap and the permittivities, and pydefect 0.10.1 for the correction", "known_error": "Seven anion vacancies' levels were 0.5 eV from measured ones on average."}, "notes": ["Charges from +2 to 0 were calculated, in a supercell of 50 atoms whose images lie 11.2 Å apart. There, at one mean-value k-point, away from Γ, VASP relaxed nine defect structures with PBEsol, and then, with r²SCAN+rVV10, the best at each charge that the defect held. A relaxation stops, often at its first step in the second functional, once it is predicted to gain under 4 meV more in the first or 8 meV in the second, and that gain is counted. One that runs out of steps may have up to 50 meV left. The size correction (after Kumagai and Oba) uses a static permittivity of 9 to 70 by axis. Of three sites it is on the one that is lowest at a charge of +2, by 0.15 and 0.71 eV in PBEsol. Its other charges were started only there, and on another site its levels may differ.", "The remaining notes are on the crystal's structure and ground state.", "The gap in r²SCAN+rVV10 is typically 20 to 30% too narrow, by our tests."], "caution": "Some of these results are doubtful; see the notes after them.", "values": {"host_band_gap_eV": 1.61, "stable_charges": null, "transition_levels": [{"charges": "+2/0", "above_valence_band_eV": null, "below_conduction_band_eV": null}]}, "structure": {"cell": {"a": 13.762, "b": 3.805, "c": 11.176, "beta": 80.95}, "sites": [["Sb", "4i", 0.1284, 0, 0.4894], ["Sb", "4i", 0.2847, 0, 0.8319], ["S", "4i", 0.1342, 0, 1.0729], ["S", "4i", 0.2925, 0, 0.3682], ["S", "4i", 0.4263, 0, 0.6556]], "relaxed_in": "r²SCAN+rVV10", "starting_structure": "a guess, made by putting other elements into a known structure and scaling its cell"}, "ground_state": {"method": "r²SCAN+rVV10", "program": "our DFT code", "energy_above_hull_meV_per_atom": 50, "magnetic_order": "none"}, "notes_on_the_results": {"notes": ["VASP then ran HSE06 on two of the defect's structures and on the perfect cell, with the atoms held. Those are the states that were stable in r²SCAN or might become so, and the hybrid hasn't tested any other charge. The valence-band top is the perfect cell's highest level, moved by r²SCAN's step from its k-point to the true top, and the gap of 1.6 eV is HSE06's by our DFT code. These values leave out spin–orbit coupling, which narrows the ground state's gap by 0.04 eV.", "As the Fermi level rises through the gap, the defect's charge seems to go from +2 to 0. (+2/0) isn't settled: at a charge of +1, the search for a trapped electron found only one that has at most a quarter of its orbital on any one atom, and whose depth this method can't give. Whatever that state's energy, the charges +2 and 0 cross 1.13 eV above the valence-band top and 0.48 eV below the conduction-band bottom. The charge of 0 may not be stable at all, since the state at a charge of +1 may lie lower. No negative state was found to be stable in the gap.", "Counting from the valence-band top, the study from r²SCAN+rVV10's energies, in the same gap, has (+2/0) unsettled at 1.02 eV. Not all of that study's levels are settled.", "At a charge of +2, its 3 nearest Sb (at first 2.54 to 2.68 Å away) move by 0.2 to 0.7 Å outwards. At a charge of 0, its 3 nearest Sb (at first 2.54 to 2.68 Å away) move by up to 0.2 Å outwards and 0.6 Å inwards.", "No run was made at a negative charge, since the search stops where PBEsol shows no level of the defect's own for more electrons, so such a state isn't ruled out.", "The study in r²SCAN has these doubts, which the hybrid hasn't tested. With the Fermi level at the conduction-band bottom, Sb on S's site and a distant vacancy of Sb together cost 2.4 eV less, so there this vacancy may turn into such a pair. A separate search, for the crystal's doping limits, found this defect lower, with a formation energy at the valence-band top of 3.71 eV at a charge of −2, though perhaps on another site. So a stable charge or a level may be missing or wrong here.", "The remaining notes are on the crystal's structure and ground state.", "The crystal's relaxation moved far from the starting structure.", "Started from a learned potential's guess instead, DFT relaxes the crystal into another form, with space group C2/m and 26.08 Å³ per atom, which is 12 meV per atom lower.", "The crystal lies 50 meV per atom above another structure of this formula, one from the Materials Project in space group Pnma."]}, "run_times": {"this_property": ["Our DFT code, r²SCAN single point, 2 runs (10 atoms): 7 s (36 k-points) and 14 s (144 k-points) on 4 vCPUs (AMD EPYC).", "Our DFT code, r²SCAN single point with band energies (10 atoms, 36 k-points, bands at 98 k-points): 6 s on 16 vCPUs (AMD EPYC).", "Our DFT code, r²SCAN single point with band energies, 2 runs (10 atoms, 36 k-points): 9 s (bands at 15 k-points) and 12 s (bands at 31 k-points) on 4 vCPUs (AMD EPYC).", "Our DFT code, HSE06 single point with band energies (10 atoms, 60 k-points, bands at 3 k-points): 2.5 min on 16 vCPUs (AMD EPYC).", "Our DFT code, r²SCAN single point with band energies (10 atoms, 96 k-points, bands at 4 k-points): 12 s on 4 vCPUs (Intel Xeon).", "Our DFT code, r²SCAN DFPT Γ-point phonons, permittivity and Born charges with their ground state (10 atoms, 96 k-points, further k-points of its own for the field's response): 47 s on 16 vCPUs (AMD EPYC).", "Our DFT code, r²SCAN DFPT Γ-point phonons with their ground state (10 atoms, 405 k-points): 82 s on 16 vCPUs (AMD EPYC).", "pydefect, finite-size charge corrections, 13 runs: 2 to 7 s each on 4 vCPUs, summing to 42 s.", "Its runs, timed or not, include those on the perfect crystal, and the semilocal search for the defect's structures."]}}